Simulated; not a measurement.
{"formula": "C13H11F6N4P", "space_group": "P2_1/m", "property": "band gap", "method": {"name": "HSE06, without phonons or spin–orbit coupling, but for the values that name the coupling", "program": "dft", "known_error": "In our tests on crystals of molecules or rare-gas atoms, HSE06's gap was 2 to 4.6 eV narrower than our G₀W₀'s and 3.8 narrower than one measured band gap, though 0.3 above one edge of absorption."}, "notes": ["HSE06's band edges were sought on its k-mesh, at points where the ground state's bands lie at or near their edges, and where its own levels pointed to a narrower gap. So a place that symmetry doesn't fix is usually taken from those bands, and is only rough.", "Coordinates of k are in the reciprocal axes of the conventional cell."], "values": {"band_gap_eV": 4.35, "gap_type": "indirect, but nearly direct", "valence_top_at": "Γ", "conduction_bottom_at": "near k = (0.33, 0, −0.53)", "least_direct_gap_eV": 4.38, "least_direct_gap_at": "zone-boundary point k = (0.5, 0, 0)", "band_gap_with_spin_orbit_eV": 4.35}, "structure": {"cell": {"a": 6.145, "b": 16.186, "c": 6.897, "beta": 103.63}, "sites": [["C", "2e", 0.078, 0.25, 0.2594], ["C", "4f", 0.0303, 0.099, 0.2824], ["C", "4f", 0.0953, 0.0327, 0.7523], ["C", "4f", 0.1084, 0.5613, 0.2205], ["C", "4f", 0.1928, 0.7082, 0.601], ["C", "4f", 0.2428, 0.0778, 0.2633], ["C", "4f", 0.2804, 0.5049, 0.2294], ["H", "2e", 0.2084, 0.25, 0.1787], ["H", "4f", 0.1305, 0.6263, 0.1932], ["H", "4f", 0.2317, 0.0755, 0.7555], ["H", "4f", 0.2912, 0.6642, 0.5425], ["H", "4f", 0.3736, 0.1231, 0.2727], ["H", "4f", 0.4425, 0.5243, 0.2103], ["P", "2e", 0.4545, 0.25, 0.8167], ["N", "4f", 0.0232, 0.6833, 0.6882], ["N", "4f", 0.1364, 0.5467, 0.7227], ["F", "2e", 0.1847, 0.25, 0.7737], ["F", "2e", 0.7248, 0.25, 0.8599], ["F", "4f", 0.4435, 0.1794, 0.6475], ["F", "4f", 0.4658, 0.1791, 0.9839]], "relaxed_in": "r²SCAN+rVV10", "starting_structure": "a measured one from the Crystallography Open Database"}, "ground_state": {"method": "r²SCAN+rVV10", "program": "dft", "energy_above_hull_meV_per_atom": 213, "band_gap_eV": 3.6, "magnetic_order": "none"}, "notes_on_the_results": {"notes": ["Spin–orbit coupling doesn't change the gap in r²SCAN on this structure, and so is taken not to change HSE06's.", "The remaining notes are on the crystal's structure and ground state.", "Its volume ends 6% smaller than in the measured structure from which it began. The calculation leaves out thermal and zero-point expansion."]}, "run_times": {"this_property": ["HSE06 single point with band energies (70 atoms, 10 k-points, bands at 7 k-points): 55 s on 32 vCPUs (Intel Xeon).", "r²SCAN single point, 2 runs (70 atoms): 16 s (16 k-points) and 36 s (60 k-points) on 16 vCPUs (Intel Xeon).", "r²SCAN single point with band energies, 2 runs (70 atoms, 16 k-points): 14 s (bands at 31 k-points) and 34 s (bands at 49 k-points) on 16 vCPUs.", "r²SCAN+SOC single point with band energies (70 atoms, 16 k-points, with a search for the band edges over many further k-points): 47 s on 16 vCPUs (Intel Xeon).", "Together these used 69 vCPU-minutes.", "Of these, the runs added for a study of the band edges with spin–orbit coupling (methods run: r²SCAN, r²SCAN+SOC) used 39 vCPU-minutes.", "A calculation may also rest on runs that weren't added for it."]}}